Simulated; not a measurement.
{"formula": "AlNb4Te4Se4", "space_group": "F-43m", "property": "magnetic ground state among collinear orders", "method": {"name": "r²SCAN+rVV10", "program": "dft", "known_error": "On insulators without a U in our tests, it told rightly whether a magnet has a net moment or is an antiferromagnet in 124 of 135, missed measured ordered moments by 0.4 μB on average, and gave an order to 9 of 22 that really have none. Its competing phases and elements may have used any of our builds. Put on one zero, their energies agreed within 0.13 meV per atom in nine of ten, but about one magnetic run in fifty ended in another state."}, "notes": ["The moments are spins alone, and a site's is that within a sphere whose radius is about 0.4 of its atom's shortest bond.", "The values with spin–orbit coupling rest on a further run, with no atom moved and the spins started along c. All the others leave it out."], "caution": "Some of these results are doubtful; see the notes after them.", "values": {"magnetic_order": "ferromagnetic", "kind_of_order_is_decided_in_this_method": false, "net_moment_μB_per_formula_unit": 1.0, "magnetisation_T": 0.035, "site_moments_μB": {"Nb": [0.28, 0.13]}, "with_spin_orbit": {"sizes_of_spin_moments_μB": {"Nb": {"from": 0.13, "to": 0.28}}, "net_spin_moment_μB_per_formula_unit": 1.0}, "without_it_on_the_same_k_points": {"sizes_of_spin_moments_μB": {"Nb": {"from": 0.13, "to": 0.28}}, "net_spin_moment_μB_per_formula_unit": 1.0}}, "structure": {"cell": {"a": 10.976}, "sites": [["Al", "4a", 0, 0, 0], ["Nb", "16e", 0.4024, 0.4024, 0.4024], ["Te", "16e", 0.1353, 0.1353, 0.1353], ["Se", "16e", 0.63, 0.63, 0.63]], "relaxed_in": "r²SCAN+rVV10", "starting_structure": "a calculated one, made by putting other elements into a structure from the Materials Project or the Crystallography Open Database and relaxing it with the learned potential PET-OMat"}, "ground_state": {"method": "r²SCAN+rVV10", "program": "dft", "energy_above_hull_meV_per_atom": 0}, "notes_on_the_results": {"notes": ["By their coarse meshes of k-points, the list's energies can be several meV off.", "The magnetic order is undecided, since the orders that were compared may have ended in different structures or states. The values are for the one that ends lowest.", "This is the lowest state found from 15 collinear starts. The list's distances and energies, per magnetic atom, are from rougher runs with fewer k-points, on the structure relaxed from parallel spins. With the two compared states relaxed and with the full k-points, the best other state lies 70 meV per magnetic atom higher. Most of the moment lies outside the spheres of the atoms that count as magnetic, so these energies aren't couplings between those atoms' spins. The list leaves out further states, from +13.2 up. In the list, the states at −33, −15.8 and 0 are metals. The atoms that count as magnetic here are 1/4 of the Nb.", "In its magnetic order, a distortion strains the crystal by up to 1.3% and shifts atoms by up to 0.10 Å, which is averaged out in the structure that is given. Before that averaging, 3/4 of Nb has 3 Se (1 at 2.55 and 2 at 2.56 Å) and 1/4 has 3 Se at 2.53 Å.", "The spins lie far apart for so large a coupling. So the final difference probably comes from a distortion or a state that only one of the orders reached.", "In r²SCAN+rVV10, a gap as narrow as this crystal's is often half the real one, or less."]}}